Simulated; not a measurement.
{"formula": "CaPd3Au2", "space_group": "P6/mmm", "property": "Bader charges", "method": {"name": "r²SCAN, with Bader's analysis of the density", "program": "our DFT code", "known_error": "In our tests on over 100 crystals, our DFT code's and VASP's mean charges of an element differed by 0.01 e in the median, and by about 0.3 e at most, in perchlorates, where our DFT code's match a calculation with all the electrons."}, "notes": ["A Bader charge is not an oxidation state: in a salt it's usually smaller, and in an alloy it also counts how the atoms share the space.", "Our own script averages the atoms' charges, and gives any maximum of the density on a bond between two like atoms of a non-metal or metalloid to those atoms.", "Electrons between the atoms, as in an electride, count as an atom's unless the density has a maximum there.", "The values leave out spin–orbit coupling."], "structure": {"cell": {"a": 5.392, "c": 4.516}, "sites": [["Ca", "1a", 0, 0, 0], ["Pd", "3g", 0.5, 0, 0.5], ["Au", "2c", "1/3", "2/3", 0]], "relaxed_in": "r²SCAN", "starting_structure": "a calculated one from the Alexandria database"}, "values": {"mean_charges_e": {"Ca": 1.52, "Pd": -0.21, "Au": -0.45}, "mean_basin_volumes_Å3": {"Ca": 14.1, "Pd": 19.3, "Au": 20.9}}, "ground_state": {"method": "r²SCAN", "program": "our DFT code", "energy_above_hull_meV_per_atom": 0, "magnetic_order": "none"}, "run_times": {"this_property": ["Our DFT code, r²SCAN single point with Bader charges (6 atoms, 891 k-points): 14 s on 4 vCPUs (AMD EPYC)."]}}